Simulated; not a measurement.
{"formula": "K2La2US6", "space_group": "C2/m", "property": "band gap", "method": {"name": "HSE06, without phonons or spin–orbit coupling", "program": "dft", "known_error": "We have no test on such magnets, and in our tests on four magnetic dioxides of actinides HSE06 missed the measured gap by 0.3 eV on average."}, "notes": ["Whether the gap is direct is judged in the zone of the magnetic cell, which is twice as large as the crystal's primitive cell and folds its bands.", "Spin–orbit coupling, which is left out, splits a partly filled f shell, and may change this gap markedly.", "The remaining notes are on the crystal's structure and ground state.", "A partly filled 5f shell has several states in r²SCAN, and a calculation can end in one that is up to 0.1 eV per atom above the lowest, with another gap and another ranking of the magnetic orders.", "The ground state's moments on uranium are the spins alone, without the orbital moments that spin–orbit coupling brings. The real moments on uranium, and their order, may be quite different, or they may vanish.", "r²SCAN puts the filled 5f levels of uranium too high and the empty ones too low, so the real gap may be much wider than r²SCAN's.", "r²SCAN+rVV10 can choose the wrong magnetic order, or give one to a crystal that really has none."], "caution": "The crystal's structure or ground state is in some doubt; see the notes after the results.", "structure": {"cell": {"a": 7.31, "b": 12.549, "c": 7.687, "beta": 108.55}, "sites": [["K", "4g", 0, 0.17, 0], ["La", "4h", 0, 0.3345, 0.5], ["U", "2c", 0, 0, 0.5], ["S", "4i", 0.2428, 0, 0.298], ["S", "8j", 0.2247, 0.1608, 0.702]], "relaxed_in": "r²SCAN+rVV10", "starting_structure": "a calculated one from the Alexandria database"}, "values": {"band_gap_eV": 2.81, "gap_type": "indirect, but nearly direct", "least_direct_gap_eV": 2.83, "band_gap_with_spin_orbit_eV": null}, "ground_state": {"method": "r²SCAN+rVV10", "program": "dft", "energy_above_hull_meV_per_atom": 61, "band_gap_eV": 0.97, "band_gap_with_spin_orbit_eV": 0.78, "magnetic_order": "antiferromagnetic", "kind_of_order_is_decided_in_this_method": false}, "notes_on_the_results": {"notes": ["HSE06 with spin–orbit coupling isn't set up here for magnets. The change that the coupling makes in r²SCAN+rVV10 would leave a gap of 2.62 eV, but what it does to this partly filled shell there needn't hold in HSE06.", "The remaining notes are on the crystal's structure and ground state.", "The magnetic order is undecided, since the lowest states are too close to rank with confidence.", "The gap depends on the order: in r²SCAN+rVV10 and on the same k-points, another state, with a net moment of 2.0 μB per formula unit, has a gap that is 0.10 eV narrower.", "In its magnetic order, a distortion strains the crystal by up to 0.2%, which is averaged out in the structure that is given."]}, "run_times": {"this_property": ["HSE06 single point with band energies, 2 runs (22 atoms, 12 k-points, bands at 6 k-points, spin-polarised): 17 to 29 min each on 32 vCPUs (Intel Xeon).", "PBEsol+U single point, with its SCF unconverged (22 atoms, 4 k-points, spin-polarised): 67 s on 4 vCPUs (Intel Xeon).", "PBEsol+U single point, 2 runs (22 atoms, 4 k-points, spin-polarised): 8 s to 3.6 min each on 4 vCPUs.", "PBEsol+U search for the lowest filling of the orbitals (22 atoms, 4 k-points, spin-polarised, light settings): 4.7 min on 4 vCPUs (Intel Xeon).", "Together these used 25 vCPU-hours."]}}